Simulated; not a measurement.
{"material": "amorphous B₀.₆Ba₀.₄O₁.₃ on GaN", "family": "amorphous insulators on GaN and silicon carbide", "design": {"channel": "GaN", "host": "B", "guest": "Ba", "share": 0.4, "nitrogen": 0}, "what": "one periodic stack of amorphous B₀.₆Ba₀.₄O₁.₃ and GaN(0001), with two interfaces", "formula": "Ba20Ga120B30H18N120O74", "method": "Quenched from the melt with the learned potential PET-MAD, and partly relaxed in r²SCAN with the channel's inner planes held. The barriers use this stack's line-up, HSE06 edges for the channel, and dielectric-dependent PBE0 edges for the vibrating glass. The channel is two mirrored halves, whose backs are capped with hydrogen and face each other across a gap.", "check_against_measurements": {"summary": "Barriers for holes were compared with 18 photoemission values from three groups, mostly of simple oxides on GaN. A change of insulator within one group's values was 0.63 eV off, against 1.03 eV for predicting no change, but among the metal oxides alone it was hardly better than predicting no change. Barriers for electrons failed the same check (1.6 eV off, no better than no change), and oxynitrides, the interface's own dipole and the other properties are unchecked.", "properties": {"barrier for holes": {"bar": "missed, with an error in a change of 0.63 eV, where 0.5 was allowed and predicting no change gives 1.03", "least_change_taken_as_resolved": "0.65 eV"}}, "failed": {"barrier for electrons": "an error in a change of 1.63 eV, against a bar of 0.50 and 1.60 for predicting no change"}}, "known_limit": "Against 12 measured cases on GaN and SiC, ten of this method's conduction edges were within about 0.8 eV, as often high as low. MgO's was about 3 eV too low, and that of an oxide of Al and Ti 1.5 eV too high. So a change in the barrier for electrons between insulators was no better than predicting none.", "caveats": ["By our own rule, a cell is partly crystallised if its cations' strongest Bragg peak is over half a perfect crystal's. Glassy ones have 0.15 to 0.4 of it, and some lie between.", "The hybrid's gaps of these glasses can miss those of real films by about 2 eV either way. Silica's is 9.9 eV against a measured 8.9 (Afanas'ev and Stesmans, 2000), and MgO's barriers on GaN are 2.3 eV for holes and 0.1 for electrons, against a measured 1.2 and 2.8 (Supardan and colleagues, 2019)."], "quench_ps": 14.1, "partly_crystallised": false, "strongest_bragg_peak_of_the_cations": 0.171, "barriers_ev": {"electrons": 3.522, "holes": 0.26}, "r2scan_gap_at_one_k_point_ev": 0.24, "largest_force_left_ev_angstrom": 0.122, "structure_from_learned_potential": {"lattice_angstrom": [[9.567, 5.524, 0.0], [-9.567, 5.524, 0.0], [0.0, 0.0, 51.295]], "sites_fractional": [["Ga", 0.0062, 0.4997, 0.5483], ["Ga", 0.1647, 0.8359, 0.5455], ["Ga", 0.0009, 0.0009, 0.5468], ["Ga", 0.1626, 0.3334, 0.5475], ["Ga", 0.3367, 0.6675, 0.547], ["Ga", 0.3363, 0.1658, 0.5473], ["Ga", 0.5008, 0.5021, 0.5472], ["Ga", 0.6687, 0.8357, 0.5469], ["Ga", 0.4955, 0.0006, 0.5461], ["Ga", 0.6711, 0.3341, 0.5455], ["Ga", 0.8362, 0.6695, 0.5455], ["Ga", 0.8288, 0.1707, 0.5476], ["N", 0.1704, 0.6696, 0.5354], ["N", 0.3302, 0.9996, 0.5334], ["N", 0.1692, 0.1689, 0.5359], ["N", 0.3318, 0.4982, 0.5347], ["N", 0.5011, 0.8361, 0.5344], ["N", 0.5027, 0.3368, 0.5354], ["N", 0.668, 0.6678, 0.5342], ["N", 0.8343, 0.0045, 0.536], ["N", 0.6623, 0.1643, 0.5334], ["N", 0.8406, 0.5036, 0.5348], ["N", 0.9997, 0.8362, 0.5326], ["N", 0.997, 0.3318, 0.5341], ["Ga", 0.1671, 0.6668, 0.4967], ["Ga", 0.333, 1.0, 0.4958], ["Ga", 0.1672, 0.1671, 0.4969], ["Ga", 0.333, 0.4995, 0.4965], ["Ga", 0.5, 0.8338, 0.4964], ["Ga", 0.5003, 0.334, 0.4966], ["Ga", 0.6668, 0.6668, 0.4962], ["Ga", 0.8334, 0.0008, 0.4969], ["Ga", 0.6662, 0.166, 0.4959], ["Ga", 0.8352, 0.5008, 0.4965], ["Ga", 0.0001, 0.8338, 0.4955], ["Ga", 0.9994, 0.3332, 0.4964], ["N", 0.0, 0.5, 0.4839], ["N", 0.1667, 0.8333, 0.4839], ["N", 0.0, 0.0, 0.4839], ["N", 0.1667, 0.3333, 0.4839], ["N", 0.3333, 0.6667, 0.4839], ["N", 0.3333, 0.1667, 0.4839], ["N", 0.5, 0.5, 0.4839], ["N", 0.6667, 0.8333, 0.4839], ["N", 0.5, 0.0, 0.4839], ["N", 0.6667, 0.3333, 0.4839], ["N", 0.8333, 0.6667, 0.4839], ["N", 0.8333, 0.1667, 0.4839], ["Ga", 0.0, 0.5, 0.4457], ["Ga", 0.1667, 0.8333, 0.4457], ["Ga", 0.0, 0.0, 0.4457], ["Ga", 0.1667, 0.3333, 0.4457], ["Ga", 0.3333, 0.6667, 0.4457], ["Ga", 0.3333, 0.1667, 0.4457], ["Ga", 0.5, 0.5, 0.4457], ["Ga", 0.6667, 0.8333, 0.4457], ["Ga", 0.5, 0.0, 0.4457], ["Ga", 0.6667, 0.3333, 0.4457], ["Ga", 0.8333, 0.6667, 0.4457], ["Ga", 0.8333, 0.1667, 0.4457], ["N", 0.1667, 0.6667, 0.4332], ["N", 0.3333, 1.0, 0.4332], ["N", 0.1667, 0.1667, 0.4332], ["N", 0.3333, 0.5, 0.4332], ["N", 0.5, 0.8333, 0.4332], ["N", 0.5, 0.3333, 0.4332], ["N", 0.6667, 0.6667, 0.4332], ["N", 0.8333, 1.0, 0.4332], ["N", 0.6667, 0.1667, 0.4332], ["N", 0.8333, 0.5, 0.4332], ["N", 0.0, 0.8333, 0.4332], ["N", 1.0, 0.3333, 0.4332], ["Ga", 0.1667, 0.6667, 0.3951], ["Ga", 0.3333, 1.0, 0.3951], ["Ga", 0.1667, 0.1667, 0.3951], ["Ga", 0.3333, 0.5, 0.3951], ["Ga", 0.5, 0.8333, 0.3951], ["Ga", 0.5, 0.3333, 0.3951], ["Ga", 0.6667, 0.6667, 0.3951], ["Ga", 0.8333, 1.0, 0.3951], ["Ga", 0.6667, 0.1667, 0.3951], ["Ga", 0.8333, 0.5, 0.3951], ["Ga", 0.0, 0.8333, 0.3951], ["Ga", 1.0, 0.3333, 0.3951], ["N", 0.0, 0.5, 0.3826], ["N", 0.1667, 0.8333, 0.3826], ["N", 0.0, 0.0, 0.3826], ["N", 0.1667, 0.3333, 0.3826], ["N", 0.3333, 0.6667, 0.3826], ["N", 0.3333, 0.1667, 0.3826], ["N", 0.5, 0.5, 0.3826], ["N", 0.6667, 0.8333, 0.3826], ["N", 0.5, 0.0, 0.3826], ["N", 0.6667, 0.3333, 0.3826], ["N", 0.8333, 0.6667, 0.3826], ["N", 0.8333, 0.1667, 0.3826], ["Ga", 0.0, 0.5, 0.3445], ["Ga", 0.1667, 0.8333, 0.3445], ["Ga", 0.0, 0.0, 0.3445], ["Ga", 0.1667, 0.3333, 0.3445], ["Ga", 0.3333, 0.6667, 0.3445], ["Ga", 0.3333, 0.1667, 0.3445], ["Ga", 0.5, 0.5, 0.3445], ["Ga", 0.6667, 0.8333, 0.3445], ["Ga", 0.5, 0.0, 0.3445], ["Ga", 0.6667, 0.3333, 0.3445], ["Ga", 0.8333, 0.6667, 0.3445], ["Ga", 0.8333, 0.1667, 0.3445], ["N", 0.1667, 0.6667, 0.332], ["N", 0.3333, 1.0, 0.332], ["N", 0.1667, 0.1667, 0.332], ["N", 0.3333, 0.5, 0.332], ["N", 0.5, 0.8333, 0.332], ["N", 0.5, 0.3333, 0.332], ["N", 0.6667, 0.6667, 0.332], ["N", 0.8333, 1.0, 0.332], ["N", 0.6667, 0.1667, 0.332], ["N", 0.8333, 0.5, 0.332], ["N", 0.0, 0.8333, 0.332], ["N", 1.0, 0.3333, 0.332], ["H", 0.3333, 1.0, 0.3121], ["H", 0.1667, 0.1667, 0.3121], ["H", 0.3333, 0.5, 0.3121], ["H", 0.5, 0.8333, 0.3121], ["H", 0.6667, 0.6667, 0.3121], ["H", 0.6667, 0.1667, 0.3121], ["H", 0.8333, 0.5, 0.3121], ["H", 0.0, 0.8333, 0.3121], ["H", 1.0, 0.3333, 0.3121], ["Ga", 0.9982, 0.495, 0.9999], ["Ga", 0.1722, 0.833, 0.0003], ["Ga", 0.0062, 0.0011, 0.9999], ["Ga", 0.1703, 0.3387, 0.0004], ["Ga", 0.3346, 0.6656, 0.0029], ["Ga", 0.3295, 0.1653, 0.0001], ["Ga", 0.5012, 0.4982, 0.0014], ["Ga", 0.6657, 0.8298, 0.0042], ["Ga", 0.4992, 0.9913, 1.0], ["Ga", 0.6666, 0.3294, 0.9966], ["Ga", 0.8304, 0.6711, 0.9996], ["Ga", 0.8426, 0.1681, 0.0003], ["N", 0.1653, 0.6625, 0.0122], ["N", 0.3381, 0.0018, 0.0122], ["N", 0.1669, 0.1706, 0.0131], ["N", 0.3371, 0.501, 0.0144], ["N", 0.5, 0.8315, 0.0145], ["N", 0.5015, 0.3301, 0.0113], ["N", 0.6648, 0.6628, 0.0141], ["N", 0.8365, 0.9979, 0.0121], ["N", 0.6677, 0.1623, 0.0103], ["N", 0.8298, 0.5006, 0.0106], ["N", 0.0035, 0.8318, 0.0118], ["N", 0.0042, 0.3346, 0.0138], ["Ga", 0.1657, 0.6656, 0.0507], ["Ga", 0.3342, 0.0006, 0.0505], ["Ga", 0.1668, 0.1678, 0.0508], ["Ga", 0.3336, 0.4995, 0.0516], ["Ga", 0.4997, 0.8335, 0.052], ["Ga", 0.5007, 0.3326, 0.05], ["Ga", 0.6664, 0.6652, 0.0516], ["Ga", 0.8351, 0.001, 0.0507], ["Ga", 0.6669, 0.1667, 0.0497], ["Ga", 0.8322, 0.4997, 0.0496], ["Ga", 0.0004, 0.833, 0.0503], ["Ga", 0.0013, 0.3339, 0.0511], ["N", 0.0, 0.5, 0.0631], ["N", 0.1667, 0.8333, 0.0631], ["N", 0.0, 0.0, 0.0631], ["N", 0.1667, 0.3333, 0.0631], ["N", 0.3333, 0.6667, 0.0631], ["N", 0.3333, 0.1667, 0.0631], ["N", 0.5, 0.5, 0.0631], ["N", 0.6667, 0.8333, 0.0631], ["N", 0.5, 0.0, 0.0631], ["N", 0.6667, 0.3333, 0.0631], ["N", 0.8333, 0.6667, 0.0631], ["N", 0.8333, 0.1667, 0.0631], ["Ga", 0.0, 0.5, 0.1013], ["Ga", 0.1667, 0.8333, 0.1013], ["Ga", 0.0, 0.0, 0.1013], ["Ga", 0.1667, 0.3333, 0.1013], ["Ga", 0.3333, 0.6667, 0.1013], ["Ga", 0.3333, 0.1667, 0.1013], ["Ga", 0.5, 0.5, 0.1013], ["Ga", 0.6667, 0.8333, 0.1013], ["Ga", 0.5, 0.0, 0.1013], ["Ga", 0.6667, 0.3333, 0.1013], ["Ga", 0.8333, 0.6667, 0.1013], ["Ga", 0.8333, 0.1667, 0.1013], ["N", 0.1667, 0.6667, 0.1137], ["N", 0.3333, 1.0, 0.1137], ["N", 0.1667, 0.1667, 0.1137], ["N", 0.3333, 0.5, 0.1137], ["N", 0.5, 0.8333, 0.1137], ["N", 0.5, 0.3333, 0.1137], ["N", 0.6667, 0.6667, 0.1137], ["N", 0.8333, 1.0, 0.1137], ["N", 0.6667, 0.1667, 0.1137], ["N", 0.8333, 0.5, 0.1137], ["N", 0.0, 0.8333, 0.1137], ["N", 1.0, 0.3333, 0.1137], ["Ga", 0.1667, 0.6667, 0.1519], ["Ga", 0.3333, 1.0, 0.1519], ["Ga", 0.1667, 0.1667, 0.1519], ["Ga", 0.3333, 0.5, 0.1519], ["Ga", 0.5, 0.8333, 0.1519], ["Ga", 0.5, 0.3333, 0.1519], ["Ga", 0.6667, 0.6667, 0.1519], ["Ga", 0.8333, 1.0, 0.1519], ["Ga", 0.6667, 0.1667, 0.1519], ["Ga", 0.8333, 0.5, 0.1519], ["Ga", 0.0, 0.8333, 0.1519], ["Ga", 1.0, 0.3333, 0.1519], ["N", 0.0, 0.5, 0.1644], ["N", 0.1667, 0.8333, 0.1644], ["N", 0.0, 0.0, 0.1644], ["N", 0.1667, 0.3333, 0.1644], ["N", 0.3333, 0.6667, 0.1644], ["N", 0.3333, 0.1667, 0.1644], ["N", 0.5, 0.5, 0.1644], ["N", 0.6667, 0.8333, 0.1644], ["N", 0.5, 0.0, 0.1644], ["N", 0.6667, 0.3333, 0.1644], ["N", 0.8333, 0.6667, 0.1644], ["N", 0.8333, 0.1667, 0.1644], ["Ga", 0.0, 0.5, 0.2025], ["Ga", 0.1667, 0.8333, 0.2025], ["Ga", 0.0, 0.0, 0.2025], ["Ga", 0.1667, 0.3333, 0.2025], ["Ga", 0.3333, 0.6667, 0.2025], ["Ga", 0.3333, 0.1667, 0.2025], ["Ga", 0.5, 0.5, 0.2025], ["Ga", 0.6667, 0.8333, 0.2025], ["Ga", 0.5, 0.0, 0.2025], ["Ga", 0.6667, 0.3333, 0.2025], ["Ga", 0.8333, 0.6667, 0.2025], ["Ga", 0.8333, 0.1667, 0.2025], ["N", 0.1667, 0.6667, 0.215], ["N", 0.3333, 1.0, 0.215], ["N", 0.1667, 0.1667, 0.215], ["N", 0.3333, 0.5, 0.215], ["N", 0.5, 0.8333, 0.215], ["N", 0.5, 0.3333, 0.215], ["N", 0.6667, 0.6667, 0.215], ["N", 0.8333, 1.0, 0.215], ["N", 0.6667, 0.1667, 0.215], ["N", 0.8333, 0.5, 0.215], ["N", 0.0, 0.8333, 0.215], ["N", 1.0, 0.3333, 0.215], ["H", 0.3333, 1.0, 0.2349], ["H", 0.1667, 0.1667, 0.2349], ["H", 0.3333, 0.5, 0.2349], ["H", 0.5, 0.8333, 0.2349], ["H", 0.6667, 0.6667, 0.2349], ["H", 0.6667, 0.1667, 0.2349], ["H", 0.8333, 0.5, 0.2349], ["H", 0.0, 0.8333, 0.2349], ["H", 1.0, 0.3333, 0.2349], ["O", 0.4459, 0.3536, 0.7566], ["O", 0.7674, 0.2896, 0.6205], ["B", 0.696, 0.5601, 0.6839], ["O", 0.4892, 0.1688, 0.6636], ["O", 0.8753, 0.7067, 0.5813], ["Ba", 0.8946, 0.3844, 0.6623], ["B", 0.3422, 0.5357, 0.7118], ["O", 0.8123, 0.2986, 0.9333], ["O", 0.9053, 0.7735, 0.6419], ["O", 0.1856, 0.2918, 0.6692], ["B", 0.7253, 0.765, 0.9538], ["O", 0.5983, 0.8436, 0.7715], ["O", 0.7338, 0.7895, 0.9276], ["O", 0.5218, 0.7966, 0.928], ["B", 0.2145, 0.9814, 0.7474], ["Ba", 0.4283, 0.3137, 0.9266], ["B", 0.9945, 0.4987, 0.8893], ["B", 0.8071, 0.8225, 0.6437], ["O", 0.4607, 0.901, 0.9645], ["O", 0.997, 0.959, 0.5826], ["O", 0.131, 0.4408, 0.6223], ["O", 0.5221, 0.053, 0.8013], ["O", 0.437, 0.1884, 0.8226], ["O", 0.0352, 0.0141, 0.9647], ["O", 0.4784, 0.0329, 0.6997], ["O", 0.7143, 0.9594, 0.9017], ["B", 0.7617, 0.2737, 0.5945], ["O", 0.9587, 0.582, 0.7093], ["Ba", 0.5053, 0.0054, 0.8854], ["O", 0.4146, 0.7741, 0.6516], ["Ba", 0.2287, 0.7333, 0.6155], ["O", 0.6916, 0.642, 0.7007], ["Ba", 0.6402, 0.9858, 0.6223], ["O", 0.3809, 0.6658, 0.5829], ["B", 0.4172, 0.0842, 0.5938], ["O", 0.6302, 0.8024, 0.5826], ["Ba", 0.5625, 0.192, 0.7593], ["O", 0.2895, 0.1551, 0.965], ["O", 0.8264, 0.38, 0.7399], ["Ba", 0.3894, 0.5352, 0.644], ["O", 0.874, 0.7698, 0.7698], ["B", 0.3307, 0.8807, 0.9507], ["O", 0.7593, 0.9149, 0.735], ["Ba", 0.3329, 0.806, 0.7797], ["B", 0.1055, 0.4219, 0.5962], ["B", 0.501, 0.7914, 0.9548], ["O", 0.4225, 0.6684, 0.719], ["Ba", 0.6334, 0.877, 0.6882], ["O", 0.6716, 0.1131, 0.6697], ["O", 0.5158, 0.5506, 0.5835], ["O", 0.1001, 0.9048, 0.6718], ["Ba", 0.2464, 0.1918, 0.7994], ["O", 0.9673, 0.3122, 0.7964], ["O", 0.4301, 0.0814, 0.6209], ["Ba", 0.9567, 0.8298, 0.7176], ["Ba", 0.7485, 0.0632, 0.8137], ["O", 0.4715, 0.504, 0.9647], ["O", 0.4651, 0.0036, 0.5819], ["O", 0.8032, 0.1854, 0.583], ["O", 0.1251, 0.8376, 0.5814], ["B", 0.895, 0.4822, 0.7251], ["O", 0.395, 0.672, 0.8173], ["O", 0.1607, 0.1269, 0.9266], ["O", 0.0158, 0.305, 0.6968], ["Ba", 0.0676, 0.8265, 0.9204], ["B", 0.8925, 0.3239, 0.9557], ["Ba", 0.9769, 0.2112, 0.7445], ["B", 0.0242, 0.7915, 0.656], ["B", 0.6921, 0.9462, 0.755], ["O", 0.6007, 0.1364, 0.8438], ["O", 0.6357, 0.3043, 0.9609], ["O", 0.2899, 0.0233, 0.7699], ["O", 0.1954, 0.8629, 0.7347], ["O", 0.2441, 0.5022, 0.6917], ["O", 0.0543, 0.6865, 0.653], ["Ba", 0.6026, 0.6398, 0.7524], ["B", 0.6766, 0.2737, 0.9368], ["O", 0.725, 0.0817, 0.7592], ["O", 0.9818, 0.6036, 0.894], ["O", 0.7026, 0.3397, 0.5806], ["O", 0.2223, 0.4082, 0.9658], ["O", 0.0999, 0.5735, 0.7906], ["Ba", 0.2545, 0.7692, 0.6921], ["B", 0.5175, 0.1279, 0.8232], ["O", 0.9559, 0.0045, 0.7909], ["O", 0.3542, 0.4231, 0.7214], ["O", 0.1553, 0.0567, 0.7364], ["O", 0.0113, 0.3959, 0.8851], ["B", 0.4377, 0.1792, 0.6395], ["O", 0.3294, 0.9011, 0.9258], ["B", 0.998, 0.8342, 0.5829], ["O", 0.6356, 0.8071, 0.9676], ["B", 0.035, 0.444, 0.794], ["O", 0.211, 0.8357, 0.9655], ["O", 0.3765, 0.6568, 0.9652], ["O", 0.3896, 0.2672, 0.6366], ["B", 0.4935, 0.7533, 0.8319], ["O", 0.5912, 0.8405, 0.8462], ["O", 0.5867, 0.2257, 0.9169], ["B", 0.3388, 0.3706, 0.7483], ["B", 0.9151, 0.8874, 0.7802], ["Ba", 0.9618, 0.1664, 0.9051], ["O", 0.6695, 0.7193, 0.6434], ["Ba", 0.2976, 0.1659, 0.6937], ["B", 0.1783, 0.0621, 0.8706], ["O", 0.8502, 0.9603, 0.6458], ["O", 0.1196, 0.1297, 0.8638], ["O", 0.802, 0.7185, 0.9658], ["O", 0.3602, 0.155, 0.5826], ["B", 0.3542, 0.5167, 0.964], ["B", 0.1598, 0.1009, 0.9524], ["B", 0.5104, 0.6738, 0.5837], ["Ba", 0.7076, 0.5214, 0.6161], ["B", 0.1418, 0.3554, 0.686], ["O", 0.0554, 0.499, 0.5831], ["B", 0.55, 0.1011, 0.678], ["B", 0.6578, 0.8531, 0.9177], ["O", 0.9628, 0.4557, 0.9653], ["Ba", 0.1049, 0.1499, 0.6236], ["O", 0.2304, 0.3547, 0.7623], ["O", 0.8876, 0.206, 0.9657], ["O", 0.6978, 0.4724, 0.6687], ["O", 0.2301, 0.9908, 0.8793], ["O", 0.1368, 0.329, 0.5833]]}, "structure_after_r2scan": {"lattice_angstrom": [[9.567, 5.524, 0.0], [-9.567, 5.524, 0.0], [0.0, 0.0, 51.295]], "sites_fractional": [["Ga", 0.0041, 0.4972, 0.5482], ["Ga", 0.1638, 0.8348, 0.5459], ["Ga", 0.9998, 0.9987, 0.5467], ["Ga", 0.1611, 0.3314, 0.5474], ["Ga", 0.3353, 0.6666, 0.5473], ["Ga", 0.3341, 0.165, 0.5472], ["Ga", 0.4996, 0.501, 0.5476], ["Ga", 0.6675, 0.8345, 0.5471], ["Ga", 0.4941, 0.0006, 0.5465], ["Ga", 0.6709, 0.3326, 0.5463], ["Ga", 0.8345, 0.6674, 0.5455], ["Ga", 0.8279, 0.1686, 0.5477], ["N", 0.1691, 0.6681, 0.5355], ["N", 0.3288, 0.9986, 0.5333], ["N", 0.1673, 0.1671, 0.5355], ["N", 0.3308, 0.4974, 0.5348], ["N", 0.4999, 0.8357, 0.5346], ["N", 0.5025, 0.336, 0.5356], ["N", 0.6668, 0.6669, 0.5342], ["N", 0.8332, 0.0025, 0.5358], ["N", 0.6615, 0.1633, 0.5335], ["N", 0.839, 0.5018, 0.5348], ["N", 0.9988, 0.8343, 0.5324], ["N", 0.9956, 0.33, 0.5339], ["Ga", 0.1671, 0.6667, 0.4969], ["Ga", 0.3328, 0.9998, 0.496], ["Ga", 0.1669, 0.1669, 0.497], ["Ga", 0.3328, 0.4995, 0.4968], ["Ga", 0.4999, 0.834, 0.4967], ["Ga", 0.5005, 0.3341, 0.497], ["Ga", 0.6667, 0.6667, 0.4964], ["Ga", 0.8332, 0.0006, 0.497], ["Ga", 0.666, 0.1659, 0.4962], ["Ga", 0.8349, 0.5005, 0.4967], ["Ga", 0.0, 0.8336, 0.4956], ["Ga", 0.9992, 0.3329, 0.4965], ["N", 0.0, 0.5, 0.4839], ["N", 0.1667, 0.8333, 0.4839], ["N", 0.0, 0.0, 0.4839], ["N", 0.1667, 0.3333, 0.4839], ["N", 0.3333, 0.6667, 0.4839], ["N", 0.3333, 0.1667, 0.4839], ["N", 0.5, 0.5, 0.4839], ["N", 0.6667, 0.8333, 0.4839], ["N", 0.5, 0.0, 0.4839], ["N", 0.6667, 0.3333, 0.4839], ["N", 0.8333, 0.6667, 0.4839], ["N", 0.8333, 0.1667, 0.4839], ["Ga", 0.0, 0.5, 0.4457], ["Ga", 0.1667, 0.8333, 0.4457], ["Ga", 0.0, 0.0, 0.4457], ["Ga", 0.1667, 0.3333, 0.4457], ["Ga", 0.3333, 0.6667, 0.4457], ["Ga", 0.3333, 0.1667, 0.4457], ["Ga", 0.5, 0.5, 0.4457], ["Ga", 0.6667, 0.8333, 0.4457], ["Ga", 0.5, 0.0, 0.4457], ["Ga", 0.6667, 0.3333, 0.4457], ["Ga", 0.8333, 0.6667, 0.4457], ["Ga", 0.8333, 0.1667, 0.4457], ["N", 0.1667, 0.6667, 0.4332], ["N", 0.3333, 1.0, 0.4332], ["N", 0.1667, 0.1667, 0.4332], ["N", 0.3333, 0.5, 0.4332], ["N", 0.5, 0.8333, 0.4332], ["N", 0.5, 0.3333, 0.4332], ["N", 0.6667, 0.6667, 0.4332], ["N", 0.8333, 1.0, 0.4332], ["N", 0.6667, 0.1667, 0.4332], ["N", 0.8333, 0.5, 0.4332], ["N", 0.0, 0.8333, 0.4332], ["N", 1.0, 0.3333, 0.4332], ["Ga", 0.1667, 0.6667, 0.3951], ["Ga", 0.3333, 1.0, 0.3951], ["Ga", 0.1667, 0.1667, 0.3951], ["Ga", 0.3333, 0.5, 0.3951], ["Ga", 0.5, 0.8333, 0.3951], ["Ga", 0.5, 0.3333, 0.3951], ["Ga", 0.6667, 0.6667, 0.3951], ["Ga", 0.8333, 1.0, 0.3951], ["Ga", 0.6667, 0.1667, 0.3951], ["Ga", 0.8333, 0.5, 0.3951], ["Ga", 0.0, 0.8333, 0.3951], ["Ga", 1.0, 0.3333, 0.3951], ["N", 0.0, 0.5, 0.3826], ["N", 0.1667, 0.8333, 0.3826], ["N", 0.0, 0.0, 0.3826], ["N", 0.1667, 0.3333, 0.3826], ["N", 0.3333, 0.6667, 0.3826], ["N", 0.3333, 0.1667, 0.3826], ["N", 0.5, 0.5, 0.3826], ["N", 0.6667, 0.8333, 0.3826], ["N", 0.5, 0.0, 0.3826], ["N", 0.6667, 0.3333, 0.3826], ["N", 0.8333, 0.6667, 0.3826], ["N", 0.8333, 0.1667, 0.3826], ["Ga", 0.0, 0.5, 0.3445], ["Ga", 0.1667, 0.8333, 0.3445], ["Ga", 0.0, 0.0, 0.3445], ["Ga", 0.1667, 0.3333, 0.3445], ["Ga", 0.3333, 0.6667, 0.3445], ["Ga", 0.3333, 0.1667, 0.3445], ["Ga", 0.5, 0.5, 0.3445], ["Ga", 0.6667, 0.8333, 0.3445], ["Ga", 0.5, 0.0, 0.3445], ["Ga", 0.6667, 0.3333, 0.3445], ["Ga", 0.8333, 0.6667, 0.3445], ["Ga", 0.8333, 0.1667, 0.3445], ["N", 0.1667, 0.6667, 0.332], ["N", 0.3333, 1.0, 0.332], ["N", 0.1667, 0.1667, 0.332], ["N", 0.3333, 0.5, 0.332], ["N", 0.5, 0.8333, 0.332], ["N", 0.5, 0.3333, 0.332], ["N", 0.6667, 0.6667, 0.332], ["N", 0.8333, 1.0, 0.332], ["N", 0.6667, 0.1667, 0.332], ["N", 0.8333, 0.5, 0.332], ["N", 0.0, 0.8333, 0.332], ["N", 1.0, 0.3333, 0.332], ["H", 0.3333, 1.0, 0.3121], ["H", 0.1667, 0.1667, 0.3121], ["H", 0.3333, 0.5, 0.3121], ["H", 0.5, 0.8333, 0.3121], ["H", 0.6667, 0.6667, 0.3121], ["H", 0.6667, 0.1667, 0.3121], ["H", 0.8333, 0.5, 0.3121], ["H", 0.0, 0.8333, 0.3121], ["H", 1.0, 0.3333, 0.3121], ["Ga", 0.9974, 0.497, 0.9998], ["Ga", 0.1717, 0.8344, 0.9999], ["Ga", 0.006, 0.0031, 0.9998], ["Ga", 0.1697, 0.3399, 0.0003], ["Ga", 0.334, 0.6669, 0.0027], ["Ga", 0.3293, 0.167, 0.9997], ["Ga", 0.5004, 0.4992, 0.001], ["Ga", 0.6648, 0.8315, 0.0041], ["Ga", 0.4983, 0.9927, 0.9996], ["Ga", 0.6652, 0.3307, 0.9964], ["Ga", 0.8296, 0.6734, 0.999], ["Ga", 0.8411, 0.1699, 0.9999], ["N", 0.1652, 0.6641, 0.0122], ["N", 0.3375, 0.0032, 0.0121], ["N", 0.167, 0.1721, 0.0132], ["N", 0.3368, 0.5025, 0.0143], ["N", 0.4991, 0.8328, 0.0145], ["N", 0.5008, 0.3318, 0.0112], ["N", 0.664, 0.6642, 0.0139], ["N", 0.8361, 0.9999, 0.012], ["N", 0.6669, 0.1637, 0.0104], ["N", 0.829, 0.5025, 0.0105], ["N", 0.0032, 0.8333, 0.0116], ["N", 0.0035, 0.3358, 0.0136], ["Ga", 0.1657, 0.6658, 0.0506], ["Ga", 0.3343, 0.0009, 0.0504], ["Ga", 0.1668, 0.168, 0.0507], ["Ga", 0.3336, 0.4997, 0.0515], ["Ga", 0.4995, 0.8337, 0.0519], ["Ga", 0.5005, 0.3328, 0.0499], ["Ga", 0.6663, 0.6652, 0.0514], ["Ga", 0.8351, 0.0015, 0.0506], ["Ga", 0.6666, 0.1667, 0.0496], ["Ga", 0.8319, 0.5002, 0.0495], ["Ga", 0.0002, 0.8331, 0.0501], ["Ga", 0.0012, 0.334, 0.0509], ["N", 0.0, 0.5, 0.0631], ["N", 0.1667, 0.8333, 0.0631], ["N", 0.0, 0.0, 0.0631], ["N", 0.1667, 0.3333, 0.0631], ["N", 0.3333, 0.6667, 0.0631], ["N", 0.3333, 0.1667, 0.0631], ["N", 0.5, 0.5, 0.0631], ["N", 0.6667, 0.8333, 0.0631], ["N", 0.5, 0.0, 0.0631], ["N", 0.6667, 0.3333, 0.0631], ["N", 0.8333, 0.6667, 0.0631], ["N", 0.8333, 0.1667, 0.0631], ["Ga", 0.0, 0.5, 0.1013], ["Ga", 0.1667, 0.8333, 0.1013], ["Ga", 0.0, 0.0, 0.1013], ["Ga", 0.1667, 0.3333, 0.1013], ["Ga", 0.3333, 0.6667, 0.1013], ["Ga", 0.3333, 0.1667, 0.1013], ["Ga", 0.5, 0.5, 0.1013], ["Ga", 0.6667, 0.8333, 0.1013], ["Ga", 0.5, 0.0, 0.1013], ["Ga", 0.6667, 0.3333, 0.1013], ["Ga", 0.8333, 0.6667, 0.1013], ["Ga", 0.8333, 0.1667, 0.1013], ["N", 0.1667, 0.6667, 0.1137], ["N", 0.3333, 1.0, 0.1137], ["N", 0.1667, 0.1667, 0.1137], ["N", 0.3333, 0.5, 0.1137], ["N", 0.5, 0.8333, 0.1137], ["N", 0.5, 0.3333, 0.1137], ["N", 0.6667, 0.6667, 0.1137], ["N", 0.8333, 1.0, 0.1137], ["N", 0.6667, 0.1667, 0.1137], ["N", 0.8333, 0.5, 0.1137], ["N", 0.0, 0.8333, 0.1137], ["N", 1.0, 0.3333, 0.1137], ["Ga", 0.1667, 0.6667, 0.1519], ["Ga", 0.3333, 1.0, 0.1519], ["Ga", 0.1667, 0.1667, 0.1519], ["Ga", 0.3333, 0.5, 0.1519], ["Ga", 0.5, 0.8333, 0.1519], ["Ga", 0.5, 0.3333, 0.1519], ["Ga", 0.6667, 0.6667, 0.1519], ["Ga", 0.8333, 1.0, 0.1519], ["Ga", 0.6667, 0.1667, 0.1519], ["Ga", 0.8333, 0.5, 0.1519], ["Ga", 0.0, 0.8333, 0.1519], ["Ga", 1.0, 0.3333, 0.1519], ["N", 0.0, 0.5, 0.1644], ["N", 0.1667, 0.8333, 0.1644], ["N", 0.0, 0.0, 0.1644], ["N", 0.1667, 0.3333, 0.1644], ["N", 0.3333, 0.6667, 0.1644], ["N", 0.3333, 0.1667, 0.1644], ["N", 0.5, 0.5, 0.1644], ["N", 0.6667, 0.8333, 0.1644], ["N", 0.5, 0.0, 0.1644], ["N", 0.6667, 0.3333, 0.1644], ["N", 0.8333, 0.6667, 0.1644], ["N", 0.8333, 0.1667, 0.1644], ["Ga", 0.0, 0.5, 0.2025], ["Ga", 0.1667, 0.8333, 0.2025], ["Ga", 0.0, 0.0, 0.2025], ["Ga", 0.1667, 0.3333, 0.2025], ["Ga", 0.3333, 0.6667, 0.2025], ["Ga", 0.3333, 0.1667, 0.2025], ["Ga", 0.5, 0.5, 0.2025], ["Ga", 0.6667, 0.8333, 0.2025], ["Ga", 0.5, 0.0, 0.2025], ["Ga", 0.6667, 0.3333, 0.2025], ["Ga", 0.8333, 0.6667, 0.2025], ["Ga", 0.8333, 0.1667, 0.2025], ["N", 0.1667, 0.6667, 0.215], ["N", 0.3333, 1.0, 0.215], ["N", 0.1667, 0.1667, 0.215], ["N", 0.3333, 0.5, 0.215], ["N", 0.5, 0.8333, 0.215], ["N", 0.5, 0.3333, 0.215], ["N", 0.6667, 0.6667, 0.215], ["N", 0.8333, 1.0, 0.215], ["N", 0.6667, 0.1667, 0.215], ["N", 0.8333, 0.5, 0.215], ["N", 0.0, 0.8333, 0.215], ["N", 1.0, 0.3333, 0.215], ["H", 0.3333, 1.0, 0.2349], ["H", 0.1667, 0.1667, 0.2349], ["H", 0.3333, 0.5, 0.2349], ["H", 0.5, 0.8333, 0.2349], ["H", 0.6667, 0.6667, 0.2349], ["H", 0.6667, 0.1667, 0.2349], ["H", 0.8333, 0.5, 0.2349], ["H", 0.0, 0.8333, 0.2349], ["H", 1.0, 0.3333, 0.2349], ["O", 0.3959, 0.2904, 0.7477], ["O", 0.7625, 0.2742, 0.621], ["B", 0.6684, 0.5237, 0.6868], ["O", 0.4565, 0.1581, 0.6647], ["O", 0.8734, 0.7007, 0.581], ["Ba", 0.8695, 0.3489, 0.6654], ["B", 0.2903, 0.4942, 0.7083], ["O", 0.8114, 0.3095, 0.9327], ["O", 0.8977, 0.7848, 0.6385], ["O", 0.1826, 0.2563, 0.6662], ["B", 0.7277, 0.777, 0.9537], ["O", 0.5477, 0.8085, 0.7706], ["O", 0.7413, 0.8117, 0.928], ["O", 0.5164, 0.793, 0.9282], ["B", 0.1658, 0.9556, 0.7498], ["Ba", 0.4217, 0.3166, 0.9243], ["B", 0.0506, 0.5187, 0.895], ["B", 0.7846, 0.8118, 0.6435], ["O", 0.4583, 0.9025, 0.9644], ["O", 0.9921, 0.9527, 0.582], ["O", 0.1102, 0.4184, 0.6223], ["O", 0.4768, 0.0034, 0.8023], ["O", 0.4532, 0.2034, 0.8089], ["O", 0.0346, 0.0209, 0.9647], ["O", 0.4358, 0.002, 0.6981], ["O", 0.7018, 0.969, 0.9019], ["B", 0.7605, 0.2646, 0.595], ["O", 0.9431, 0.5592, 0.7139], ["Ba", 0.4942, 0.0103, 0.8827], ["O", 0.3904, 0.7546, 0.6508], ["Ba", 0.2027, 0.7084, 0.6169], ["O", 0.6431, 0.5925, 0.7035], ["Ba", 0.6079, 0.9727, 0.6222], ["O", 0.3777, 0.6663, 0.5832], ["B", 0.4109, 0.0872, 0.594], ["O", 0.627, 0.8018, 0.5826], ["Ba", 0.5286, 0.1585, 0.7609], ["O", 0.2906, 0.1598, 0.9649], ["O", 0.8031, 0.3362, 0.7392], ["Ba", 0.3734, 0.5057, 0.6422], ["O", 0.818, 0.7256, 0.7708], ["B", 0.3302, 0.8869, 0.9505], ["O", 0.7102, 0.8733, 0.7346], ["Ba", 0.2888, 0.7686, 0.7809], ["B", 0.0935, 0.4073, 0.596], ["B", 0.497, 0.7919, 0.9548], ["O", 0.3691, 0.6258, 0.7164], ["Ba", 0.594, 0.8476, 0.6871], ["O", 0.6351, 0.094, 0.6694], ["O", 0.5126, 0.5502, 0.5833], ["O", 0.0564, 0.8676, 0.6751], ["Ba", 0.2137, 0.1633, 0.7968], ["O", 0.9473, 0.2686, 0.7961], ["O", 0.4223, 0.0868, 0.6211], ["Ba", 0.9076, 0.7935, 0.72], ["Ba", 0.7102, 0.0249, 0.8134], ["O", 0.4686, 0.5044, 0.9646], ["O", 0.462, 0.009, 0.5819], ["O", 0.8015, 0.1763, 0.583], ["O", 0.1231, 0.8337, 0.5815], ["B", 0.8749, 0.4507, 0.7277], ["O", 0.3335, 0.6539, 0.8228], ["O", 0.1604, 0.1256, 0.9265], ["O", 0.9934, 0.2368, 0.6932], ["Ba", 0.0683, 0.8336, 0.9198], ["B", 0.8886, 0.3307, 0.9553], ["Ba", 0.9505, 0.1752, 0.7439], ["B", 0.9914, 0.7713, 0.6558], ["B", 0.6513, 0.9105, 0.7551], ["O", 0.5725, 0.134, 0.8407], ["O", 0.6332, 0.3065, 0.961], ["O", 0.2378, 0.9768, 0.7724], ["O", 0.1666, 0.8664, 0.731], ["O", 0.2002, 0.4588, 0.6868], ["O", 0.0133, 0.6616, 0.6513], ["Ba", 0.5441, 0.6003, 0.7524], ["B", 0.6741, 0.2806, 0.9363], ["O", 0.7002, 0.0481, 0.761], ["O", 0.028, 0.6194, 0.8959], ["O", 0.7069, 0.3359, 0.581], ["O", 0.2196, 0.4086, 0.9659], ["O", 0.0548, 0.5236, 0.7847], ["Ba", 0.2151, 0.7393, 0.6924], ["B", 0.4965, 0.1153, 0.8184], ["O", 0.9106, 0.947, 0.7973], ["O", 0.2947, 0.3785, 0.7184], ["O", 0.0912, 0.0247, 0.744], ["O", 0.075, 0.4191, 0.8944], ["B", 0.4475, 0.1958, 0.639], ["O", 0.3316, 0.914, 0.9258], ["B", 0.9948, 0.8284, 0.5829], ["O", 0.6334, 0.8111, 0.9678], ["B", 0.0026, 0.3981, 0.7912], ["O", 0.2088, 0.8377, 0.9652], ["O", 0.3739, 0.6576, 0.9654], ["O", 0.454, 0.3146, 0.6326], ["B", 0.4306, 0.7373, 0.8373], ["O", 0.5303, 0.8252, 0.8513], ["O", 0.5845, 0.2352, 0.9165], ["B", 0.3008, 0.3323, 0.7445], ["B", 0.8666, 0.8366, 0.7841], ["Ba", 0.9553, 0.1667, 0.9091], ["O", 0.655, 0.6979, 0.6464], ["Ba", 0.258, 0.1126, 0.6989], ["B", 0.1575, 0.0644, 0.8728], ["O", 0.8123, 0.9461, 0.6446], ["O", 0.0821, 0.117, 0.8679], ["O", 0.8016, 0.7257, 0.9654], ["O", 0.3504, 0.1535, 0.5824], ["B", 0.3513, 0.5171, 0.9639], ["B", 0.1607, 0.1046, 0.9524], ["B", 0.5072, 0.6729, 0.584], ["Ba", 0.7144, 0.5153, 0.6185], ["B", 0.1203, 0.3061, 0.6823], ["O", 0.0484, 0.4891, 0.5829], ["B", 0.5125, 0.081, 0.6776], ["B", 0.6533, 0.8634, 0.9179], ["O", 0.963, 0.4615, 0.9652], ["Ba", 0.0566, 0.1229, 0.6238], ["O", 0.2211, 0.3439, 0.7629], ["O", 0.8796, 0.2097, 0.9652], ["O", 0.7004, 0.4561, 0.6715], ["O", 0.2278, 0.0073, 0.8791], ["O", 0.1303, 0.3196, 0.5828]]}, "definitions": "The barrier for holes is the channel's valence edge less the insulator's, and that for electrons is the insulator's conduction edge less the channel's. By our own rule, the glass's valence edge passes over one filled level for every 20 anions, which in oxides usually puts it 0.2 to 0.7 eV under the highest, and with nitrogen can put it further. Its conduction edge passes over up to as many empty levels that are spread over fewer than ten atoms.", "run_times": ["r²SCAN and HSE06 on the channel's crystal (4 atoms): 11 s on 16 vCPUs (Intel Xeon).", "melt, quench and vibrations of the glass with PET-MAD, 6 runs (115 atoms): 2,493 to 4,988 s each on 4 vCPUs (AMD EPYC).", "r²SCAN relaxation of the glass in the DFT code, 6 runs (115 atoms): 607 to 1,363 s each on 16 vCPUs (Intel Xeon).", "levels of the glass in the DFT code, once with HSE06 and twice with dielectric-dependent PBE0, 6 runs (115 atoms): 420 to 1,497 s each on 16 vCPUs (Intel Xeon).", "melt and quench of the insulator on the channel with PET-MAD, 10 runs (292 atoms): 1,234 to 1,642 s each on 16 vCPUs (AMD EPYC).", "r²SCAN relaxation of the stack in the DFT code, 10 runs (382 atoms): 577 to 1,642 s each on 16 vCPUs (Intel Xeon)."]}